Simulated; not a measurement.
{"formula": "ZnHfN2", "space_group": "I4_1/amd", "property": "effective masses", "method": {"name": "r²SCAN without spin–orbit coupling or phonons, as the bare bands' conductivity masses, averaged over each edge's carriers at 300 K", "program": "The DFT code and BoltzTraP2 26.3.1", "known_error": "In our tests against HSE06 with spin–orbit coupling, r²SCAN's mean masses were 8% off for the electrons of 12 semiconductors and 13% off for the holes of nine, which were mostly too light."}, "notes": ["A carrier's mass is the harmonic mean over directions.", "The distance to the next band is the least at one k-point, among the states within 0.1 eV of the edge.", "Coordinates of k are in the reciprocal axes of the conventional cell.", "The remaining notes are on the crystal's structure and ground state.", "The gap in r²SCAN is typically 20 to 30% too narrow, by our tests."], "values": {"electron_mass_mₑ": 0.38, "electron_masses_by_direction_mₑ": {"in the ab plane": 0.3, "along c": 0.78}, "electron_density_of_states_mass_mₑ": 0.57, "effective_density_of_conduction_states_at_300_K_per_cm3": 1.1e+19, "conduction_bottom_at": "Γ", "distance_to_the_next_conduction_band_eV": 0.01, "hole_mass_mₑ": 0.6, "hole_masses_by_direction_mₑ": {"in the ab plane": 0.45, "along c": 1.6}, "hole_density_of_states_mass_mₑ": 1.7, "effective_density_of_valence_states_at_300_K_per_cm3": 5.7e+19, "valence_top_at": "zone-boundary point k = (0.5, 0.5, 0)", "distance_to_the_next_valence_band_eV": 0.0}, "structure": {"origin_choice": 2, "cell": {"a": 4.351, "c": 9.585}, "sites": [["Zn", "4a", 0, 0.75, 0.125], ["Hf", "4b", 0, 0.25, 0.375], ["N", "8e", 0, 0.25, 0.1445]], "relaxed_in": "r²SCAN", "starting_structure": "a calculated one from the Alexandria database"}, "ground_state": {"method": "r²SCAN", "program": "dft", "energy_above_hull_meV_per_atom": 64, "magnetic_order": "none"}, "notes_on_the_results": {"notes": ["Two bands meet at the valence top.", "The remaining notes are on the crystal's structure and ground state.", "The crystal lies 64 meV per atom above another structure of this formula, one from the Materials Project in space group P3m1."]}, "run_times": {"this_property": ["r²SCAN single point with band energies, 6 runs (8 atoms, 128 k-points): from 4 s (bands at 66 k-points) to 19 s (bands at 320 k-points) on 4 vCPUs (AMD EPYC), summing to 76 s.", "BoltzTraP2, band interpolation and Boltzmann transport (8 atoms, 4 bands, 577 irreducible k-points): 37 s on 4 vCPUs (AMD EPYC).", "Together these used 7.5 vCPU-minutes."]}}